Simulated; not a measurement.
{"material": "amorphous Si₆₄Al₃₁Ca₅ oxide", "family": "silicate glasses and oxynitrides", "design": {"base": "Si", "second": "Ca", "second_percent": 5, "third": "Al", "third_percent": 31, "fourth": null, "fourth_percent": 0, "nitrogen": 0}, "nominal_atomic_percent": {"Al": 11.09, "Ca": 1.79, "O": 64.22, "Si": 22.9}, "method": "One cell of this glass, which learned potentials quenched from the melt and DFT then relaxed. One cell's values scatter about the glass's. Springs kept the hot anions from pairing. So fast a quench leaves more disorder than a real glass has, and the composition may really crystallise or unmix. VASP then calculated the cells in r²SCAN+rVV10 at one k-point, without spin. A cell counts as relaxed if no force is over 0.15 eV/Å. A learned potential proposes how the ions follow a strain or a field, and directions in which it slides are pinned. That can leave one cell's modulus a fifth too high. The moduli are Voigt's averages, an upper bound. Neighbours are counted within 1.32 times the cation's usual distance to its three nearest anions, and their means are over the cations. The mean bond length averages each kind of bond's median. The formation energy is from the elements' crystals and molecules, whose runs had their own cutoff and k-meshes, with no correction. The electrons' responses are plain r²SCAN's. The spectrum is of independent electrons on a finer mesh, with the empty bands raised by HSE06's shift. Tauc's line is fitted where α is 30,000 to 200,000 per cm, and no gap is given where it ends well below the cells' lowest transitions. The index is at 633 nm, from ε∞ in a finite field, with that spectrum's dispersion.", "check_against_measurements": {"summary": "Against measurements on dense films and bulk glasses of oxides and oxynitrides, this method's mean error, and its root-mean-square error in a change, were: density 1% low and 5% (45 cases); Young's modulus 18% low and 21% (29 cases); index 1% high and 3% (34 cases); dielectric constant κ 3% low and 37% (76 cases); Tauc gap 13% low and 23% (31 cases, and 1 with no value). Over amorphous materials of all sorts, they were 1% high and 2% for 50 bond lengths, and 1% high and 13% for 53 coordination numbers. No formation energy or thermal conductivity was compared.", "properties": {"density": {"bar": "met", "least_change_taken_as_resolved": "12%"}, "Young's modulus": {"bar": "missed, with an error in a change of 21% (23% among films), against a bar of 11% and 64% for predicting no change", "least_change_taken_as_resolved": "26%"}, "refractive index": {"bar": "missed, with an error in a change of 4.1% among films, against a bar of 3.5% and 19% for predicting no change", "least_change_taken_as_resolved": "7%"}, "dielectric constant κ": {"bar": "missed, with an error in a change of 37% (45% among films), against a bar of 15% and 90% for predicting no change", "least_change_taken_as_resolved": "57%"}, "Tauc gap": {"bar": "missed, with an error in a change of 23%, against a bar of 9% and 39% for predicting no change", "least_change_taken_as_resolved": "26%"}, "mean bond length": {"bar": "missed, with an error in a change of 2.7% among films, against a bar of 2% and 22% for predicting no change", "least_change_taken_as_resolved": "4%"}, "mean coordination number": {"bar": "missed, with an error in a change of 13% (15% among films), against a bar of 10% and 69% for predicting no change", "least_change_taken_as_resolved": "17%"}}}, "atoms_in_the_cell": {"Al": 10, "Ca": 2, "O": 63, "Si": 23}, "density_g_per_cm3": 2.501, "youngs_modulus_gpa": 66.883, "mean_coordination": 4.114, "mean_bond_length_angstrom": 1.733, "formation_energy_ev_per_atom": -3.044, "bulk_modulus_gpa": 30.756, "shear_modulus_gpa": 29.398, "failures": [], "structure_from_the_learned_potential": {"cubic_cell_side_angstrom": 11.065, "positions_angstrom": {"Al": [[3.758, 7.75, 10.465], [6.124, 2.998, 2.306], [0.757, 6.839, 9.636], [5.425, 1.511, 4.377], [8.03, 6.626, 3.598], [1.545, 6.404, 1.032], [9.36, 6.414, 0.824], [4.537, 7.437, 5.042], [7.378, 8.604, 6.165], [1.622, 2.432, 10.85]], "Ca": [[1.002, 10.087, 1.092], [9.396, 1.166, 3.606]], "O": [[11.005, 6.408, 0.157], [0.382, 8.501, 9.287], [2.415, 3.454, 6.328], [8.648, 10.82, 0.946], [9.983, 0.756, 5.553], [4.399, 0.475, 0.457], [2.082, 2.095, 4.065], [4.003, 10.462, 9.135], [10.307, 10.467, 7.851], [4.777, 1.863, 2.739], [6.778, 7.987, 7.613], [6.766, 2.898, 8.819], [6.805, 2.682, 4.029], [6.084, 11.033, 4.177], [0.255, 3.201, 0.617], [6.887, 7.002, 2.371], [3.106, 8.359, 5.078], [3.402, 1.519, 7.88], [8.979, 4.712, 0.728], [7.148, 1.921, 1.443], [9.632, 6.688, 2.675], [4.928, 6.565, 6.448], [5.889, 0.575, 7.74], [6.082, 8.511, 4.854], [7.007, 3.869, 6.444], [0.711, 5.636, 8.422], [5.195, 9.016, 2.519], [7.745, 9.463, 2.92], [2.28, 6.799, 10.551], [11.027, 7.822, 4.563], [2.761, 0.229, 2.439], [1.122, 7.701, 2.165], [8.486, 7.548, 5.11], [6.363, 5.558, 8.446], [1.852, 10.656, 4.829], [9.187, 3.355, 4.965], [10.868, 3.526, 7.105], [10.005, 5.663, 5.829], [8.64, 8.056, 0.604], [7.154, 0.668, 10.061], [1.914, 0.576, 10.643], [10.241, 8.002, 7.063], [4.752, 7.148, 0.702], [10.181, 9.214, 2.326], [5.192, 4.43, 2.149], [1.461, 3.165, 9.264], [10.033, 4.038, 9.494], [4.557, 2.109, 5.667], [4.541, 7.495, 8.961], [7.456, 5.138, 4.153], [1.513, 9.295, 7.037], [8.427, 1.171, 7.725], [0.281, 0.517, 2.81], [3.312, 4.412, 4.117], [0.61, 4.14, 4.604], [2.917, 2.582, 0.991], [2.616, 5.357, 1.829], [4.631, 3.851, 7.649], [9.165, 2.1, 10.987], [8.187, 10.079, 6.232], [3.903, 10.35, 6.513], [4.483, 6.617, 3.345], [2.996, 9.283, 0.025]], "Si": [[4.317, 0.187, 7.784], [3.322, 10.774, 10.547], [0.32, 4.073, 8.574], [2.106, 3.539, 4.752], [2.572, 9.641, 5.865], [3.862, 5.1, 2.763], [10.819, 7.841, 2.974], [9.253, 0.101, 6.792], [0.11, 9.123, 7.831], [9.884, 3.567, 11.035], [6.26, 9.589, 3.589], [3.674, 1.337, 1.631], [7.968, 1.126, 0.303], [1.649, 0.619, 3.613], [5.375, 7.436, 2.102], [3.743, 2.756, 6.9], [8.694, 9.325, 1.584], [10.469, 4.124, 5.688], [7.607, 3.809, 4.978], [10.017, 7.246, 5.701], [6.212, 4.078, 7.859], [7.077, 1.317, 8.568], [5.595, 6.926, 7.901]]}}, "structure_relaxed_by_dft": {"cubic_cell_side_angstrom": 10.999, "positions_angstrom": {"Al": [[3.762, 7.694, 10.38], [6.105, 2.926, 2.274], [0.765, 6.781, 9.566], [5.319, 1.535, 4.378], [8.002, 6.567, 3.592], [1.56, 6.365, 1.01], [9.317, 6.355, 0.828], [4.561, 7.372, 5.01], [7.394, 8.626, 6.088], [1.589, 2.416, 10.767]], "Ca": [[0.934, 10.025, 1.056], [9.202, 0.916, 3.681]], "O": [[10.956, 6.331, 0.149], [0.391, 8.457, 9.276], [2.373, 3.512, 6.325], [8.733, 10.74, 0.869], [10.078, 0.847, 5.585], [4.357, 0.466, 0.438], [2.068, 2.035, 4.121], [3.956, 10.381, 9.043], [10.251, 10.418, 7.856], [4.721, 1.837, 2.715], [6.815, 7.999, 7.545], [6.708, 2.87, 8.826], [6.727, 2.653, 4.01], [5.967, 10.985, 4.214], [0.215, 3.155, 0.603], [6.892, 7.038, 2.373], [3.111, 8.26, 5.067], [3.366, 1.545, 7.865], [8.884, 4.669, 0.746], [7.145, 1.817, 1.465], [9.605, 6.602, 2.678], [4.999, 6.501, 6.401], [5.847, 0.577, 7.665], [6.074, 8.477, 4.81], [6.938, 3.805, 6.438], [0.718, 5.623, 8.309], [5.126, 8.984, 2.491], [7.661, 9.577, 2.854], [2.295, 6.73, 10.455], [0.035, 7.704, 4.576], [2.672, 0.231, 2.398], [1.124, 7.671, 2.128], [8.474, 7.539, 5.053], [6.414, 5.552, 8.417], [1.765, 10.49, 4.735], [9.086, 3.296, 4.922], [10.767, 3.464, 7.057], [9.892, 5.594, 5.814], [8.635, 8.002, 0.606], [7.097, 0.585, 9.993], [1.878, 0.565, 10.554], [10.16, 7.955, 7.05], [4.767, 7.094, 0.675], [10.091, 9.143, 2.423], [5.198, 4.377, 2.115], [1.441, 3.16, 9.19], [9.961, 4.095, 9.428], [4.514, 2.193, 5.676], [4.572, 7.48, 8.886], [7.361, 5.122, 4.166], [1.503, 9.212, 7.003], [8.381, 1.191, 7.676], [0.191, 0.539, 2.789], [3.297, 4.359, 4.082], [0.584, 4.111, 4.555], [2.878, 2.58, 0.968], [2.62, 5.323, 1.813], [4.584, 3.888, 7.701], [9.052, 2.112, 10.788], [8.229, 10.106, 6.068], [3.835, 10.347, 6.416], [4.498, 6.561, 3.317], [2.968, 9.204, 0.016]], "Si": [[4.27, 0.208, 7.708], [3.285, 10.693, 10.461], [0.304, 4.066, 8.491], [2.08, 3.514, 4.737], [2.534, 9.553, 5.804], [3.869, 5.047, 2.736], [10.783, 7.763, 2.992], [9.272, 0.164, 6.762], [0.111, 9.067, 7.816], [9.791, 3.553, 10.946], [6.182, 9.578, 3.558], [3.614, 1.324, 1.609], [7.951, 1.078, 0.272], [1.563, 0.603, 3.592], [5.362, 7.406, 2.083], [3.694, 2.813, 6.919], [8.661, 9.279, 1.576], [10.369, 4.054, 5.635], [7.519, 3.773, 4.963], [9.974, 7.175, 5.693], [6.182, 4.065, 7.865], [7.028, 1.298, 8.527], [5.651, 6.913, 7.847]]}}, "run_times": ["melt and quench on the learned potential PET-MAD-S 1.6 (with VASP's single points, to correct its pressure), 6 runs (98 to 103 atoms): 6,638 to 7,495 s each on 4 vCPUs (AMD EPYC).", "r²SCAN+rVV10 relaxation in VASP, 6 runs (98 to 103 atoms): 307 to 1,098 s each on 16 vCPUs (AMD EPYC, Intel Xeon).", "r²SCAN response to a field in VASP, 4 runs (98 to 103 atoms): 1,073 to 1,875 s each on 16 vCPUs (AMD EPYC).", "r²SCAN+rVV10 force constants in VASP, 4 runs (98 to 103 atoms): 464 to 950 s each on 16 vCPUs (AMD EPYC).", "r²SCAN+rVV10 elastic constants in VASP, 6 runs (98 to 103 atoms): 675 to 4,023 s each on 16 vCPUs (AMD EPYC, Intel Xeon).", "HSE06 levels in VASP, 4 runs (98 to 103 atoms): 157 to 263 s each on 16 vCPUs (AMD EPYC).", "r²SCAN optical spectrum in VASP, 4 runs (98 to 103 atoms): 373 to 723 s each on 16 vCPUs (AMD EPYC, Intel Xeon).", "r²SCAN response to a field in VASP (again, by damped steps, as the Born charges had missed their sum rule) (98 atoms): 2,482 s on 16 vCPUs (AMD EPYC)."]}